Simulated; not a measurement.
{"formula": "Sc2Pd2Ga3Ge", "space_group": "Cm", "property": "electric field gradients and quadrupole couplings", "method": {"name": "r²SCAN", "program": "our DFT code", "known_error": "In our tests on 74 crystals, 83 quadrupole couplings of various elements lay typically 10% from the measured ones, and within 25% four times in five, though small ones can be far off."}, "notes": ["The gradients are for atoms at rest. Vzz is the tensor's principal value of largest size. A coupling is the size of eQVzz/h, for the isotope's tabulated quadrupole moment Q (Stone, IAEA, INDC(NDS)-0833, 2021). A site's number counts its element's sites in the structure's order."], "caution": "Some of these results are doubtful; see the notes after them.", "values": {"sites": {"Sc1": {"Vzz_1e21_V_per_m2": -1.09, "asymmetry": 0.81, "isotope": "45Sc", "quadrupole_coupling_size_MHz": 5.78, "highest_NQR_line_MHz": 1.15}, "Sc2": {"Vzz_1e21_V_per_m2": 0.93, "asymmetry": 0.35, "isotope": "45Sc", "quadrupole_coupling_size_MHz": 4.93, "highest_NQR_line_MHz": 1.04}, "Pd1": {"Vzz_1e21_V_per_m2": 4.42, "asymmetry": 0.86, "isotope": "105Pd", "quadrupole_coupling_size_MHz": 70.5, "highest_NQR_line_MHz": 19.1}, "Pd2": {"Vzz_1e21_V_per_m2": 3.5, "asymmetry": 0.07, "isotope": "105Pd", "quadrupole_coupling_size_MHz": 55.9, "highest_NQR_line_MHz": 16.7}, "Ga1": {"Vzz_1e21_V_per_m2": 2.16, "asymmetry": 0.9, "Vzz_axis": "towards a neighbouring Ga", "isotope": "69Ga", "quadrupole_coupling_size_MHz": 8.94, "highest_NQR_line_MHz": 5.04}, "Ga2": {"Vzz_1e21_V_per_m2": 4.64, "asymmetry": 0.11, "Vzz_axis": "along a", "isotope": "69Ga", "quadrupole_coupling_size_MHz": 19.2, "highest_NQR_line_MHz": 9.62}, "Ga3": {"Vzz_1e21_V_per_m2": 3.47, "asymmetry": 0.13, "Vzz_axis": "at 45° to its shortest bond (to Pd)", "isotope": "69Ga", "quadrupole_coupling_size_MHz": 14.3, "highest_NQR_line_MHz": 7.19}, "Ge": {"Vzz_1e21_V_per_m2": 4.6, "asymmetry": 0.58, "isotope": "73Ge", "quadrupole_coupling_size_MHz": 21.8, "highest_NQR_line_MHz": 3.53}}}, "structure": {"cell": {"a": 9.851, "b": 4.255, "c": 6.392, "beta": 90.39}, "sites": [["Sc", "2a", 0, 0, 0], ["Sc", "2a", 0.1667, 0, 0.501], ["Pd", "2a", 0.2856, 0, 0.9982], ["Pd", "2a", 0.8812, 0, 0.5068], ["Ga", "2a", 0.458, 0, 0.2989], ["Ga", "2a", 0.7088, 0, 0.802], ["Ga", "2a", 0.7119, 0, 0.2044], ["Ge", "2a", 0.4599, 0, 0.7054]], "relaxed_in": "r²SCAN", "starting_structure": "a calculated one from the Open Quantum Materials Database"}, "ground_state": {"method": "r²SCAN", "program": "our DFT code", "energy_above_hull_meV_per_atom": 15, "magnetic_order": "none"}, "notes_on_the_results": {"notes": ["By Löwdin's projections, Ga1's p orbital along the axis of Vzz holds 0.76 electrons, and the two across it 0.84 each on average; Ga2's p orbital along the axis of Vzz holds 0.72 electrons, and the two across it 0.87 each on average; Ga3's p orbital along the axis of Vzz holds 0.76 electrons, and the two across it 0.86 each on average. These counts move charge from anions to cations, so they compare only between sites with like neighbours, and to about 0.03 electron. In our tests an imbalance of under 0.2 electron followed the gradient poorly.", "The gradient at Pd1 and Pd2 is what is left of large parts that cancel. In our repeats of gradients over 0.3 × 10²¹ V/m² that passed our other checks, our DFT code's and VASP's sizes differed by over a quarter at 3 of 36 sites of Pd and 12 of 55 of Pt.", "At Sc1, Sc2, Pd1, Pd2 and Ge, a coarser mesh of k-points may change the gradient by up to a quarter, or by 0.04 × 10²¹ V/m² where it is small.", "Where the asymmetry is near 1, Vzz's sign and axis say little."]}, "run_times": {"this_property": ["Our DFT code, r²SCAN single point with electric field gradients, 2 runs (8 atoms): 26 s (1,350 k-points) and 52 s (3,000 k-points) on 16 vCPUs (AMD EPYC).", "Our DFT code, r²SCAN single point (8 atoms, 648 k-points): 26 s on 16 vCPUs (AMD EPYC).", "Together these used 28 vCPU-minutes."]}}